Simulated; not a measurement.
{"subject": "A step of wet etching: the Ga–P bond of Ga(OH)₂(H₂O)–PH₂, attacked in water by HCl, with 3 further water molecules", "context": "The cluster is a free molecule that stands for one site of GaP, with no lattice to hold it. A metal starts with at most four neighbours here, fewer than it has in many solids, and so may react far more easily than its film. Its levels include its uptake of water, which is taken to be fast, so they aren't like for like with a nonmetal's. It can take up only the case's own few waters, which it shares with any second metal, so it may still have too few. The etchant is met in hydrochloric acid and the SC-2 clean. Clusters and etchants are crossed systematically, so this needn't be a workable etch, and one step's rate isn't a film's etch rate.", "cluster_smiles": "[OH][Ga:1]([OH])(<-[OH2])[PH2:2]", "etchant_smiles": "[ClH:3]", "numbered_atoms": "1 is the centre, 2 leaves it, and 3 or an atom like it attacks. Protons on N, O, S and halogens are free to move, so the names are of the starting forms.", "total_charge": 0, "method": {"search": "A learned potential (OrbMol-v2), with a correction for the solvent that we fitted to DFT, searched at random for the complexes, intermediates and saddles, with protons passing directly or by way of the other molecules. It kept only paths on which the named etchant breaks the named bond, though a water may bind the centre too, and which leave the cluster's other bonds whole. So an attack by another of the molecules, on another bond or on a capping group may be faster. Most of that search ran on a quicker network that we taught to copy the potential, which then refined the lowest. A second search tried more of the waters on each metal, and other ways of sharing them and their protons, at the minima and saddles of the likelier paths, and a third did so again at those that then seemed to decide the barrier. DFT converged those that seemed clearly lower, and ωB97M-V chose among them. B3LYP-D4 binds each of a metal's ligands about 10 kJ/mol more weakly than ωB97M-V. That, and its liking for H₃O⁺, were then allowed for in choosing those forms, the paths and the side wells. All structures are closed shells, so no path by way of radicals, or of the solid's own electrons and holes, was searched.", "structures_and_vibrations": "B3LYP-D4 in PySCF, in a C-PCM continuum of water with SMD's radii (but at least 2 Å for metals), then converged the lowest candidates, followed each saddle downhill to both its ends by relaxations in short steps, and gave the vibrations, by differences of its forces. Its basis is def2-SVP on H to F, and def2-TZVP on heavier atoms without the main groups' f functions, with diffuse functions on N, chalcogens and halogens. Every structure, vibration and energy here is from DFT or beyond. ", "energies": "Final energies are single points by PySCF, in the def2-TZVPD basis with density fitting, in SMD's continuum of water at 25 °C, with SMD18's radii for Br and I and at least 2 Å for each metal. Elements past Kr have def2's scalar-relativistic core potentials, and there is no other relativity, no spin–orbit coupling and no counterpoise correction. The second continuum is C-PCM, with 1.2 times the van der Waals radii (1.32 Å for H, and at least 2.4 Å for metals) and no surface tensions. The values in a vacuum are on the same structures. There most ions with two or more negative charges don't bind their last electrons, which only the basis holds in. CCSD(T) is a composite estimate of its basis limit in a vacuum, with ωB97M-V's solvation energy added: Hartree–Fock in quadruple zeta, MP2's correlation extrapolated from triple and quadruple zeta (both by PySCF), and Psi4's DLPNO-CCSD(T) less its local MP2 in triple zeta, with its normal cut-offs, but for a tight one on pairs and looser ones on triples. The bases are jun-cc-pV(n+d)Z for H, B to F and Al to Cl, cc-pwCVnZ for the d block, and aug-cc-pwCVnZ less its highest diffuse shell for the heavier p block, with core potentials from Cu on. The d block's outer cores and the heavier p block's d shells are correlated, and other cores are frozen. On 14 small reactions of ours, the local approximation was 0.014 eV (0.6% of their mean size) from canonical CCSD(T) on average, and at most 0.04 eV (3%), and bound every complex a little too weakly.", "charges_and_bond_orders": "Charges, Wiberg's bond orders (both in intrinsic atomic orbitals) and frontier levels are ωB97M-V's in SMD. Atoms are numbered by their lines in that point's own structure, and angles are in degrees.", "free_energies": "A free energy adds to each method's energy the zero-point and thermal terms of a rigid rotor and harmonic oscillator, with Grimme's free-rotor entropy for soft modes, at 1 mol/L. Each state is the lowest arrangement that was found for it, with no symmetry number or entropy of conformers, so values are for one bond. Changes of conformer and of hydrogen bonds, the moves of protons away from an intermediate's centre or within the reactants' and products' complexes, and a metal's uptake of water are all taken to be fast.", "barriers_and_rates": "The barrier is the largest rise in free energy along the path, from the separate reactants, their complex, or any intermediate that is reached before that rise's top. B3LYP-D4, with estimated thermal terms, judges which minima off the path are so reached. But where such a minimum seemed deep enough to raise the barrier, and its way in lay within about 30 kJ/mol of that top, ωB97M-V at 25 °C settles it for all methods. Every method's barrier is along the path that is lowest by ωB97M-V, which needn't be its own lowest. Rates are Eyring's, with no tunnelling or recrossing. The continuum is that of pure water at 25 °C at every temperature, which is a rough stand-in for a hot or concentrated bath, and its own entropy is counted in the energy. Bringing molecules together costs a gas's entropy here, so a barrier from the separate reactants probably grows too fast with temperature, by roughly 15 kJ/mol in 100 K, and these rates give no reliable activation energy."}, "known_errors": "These calculations missed their check against measurements, in every method. On 31 measured rates of molecules in water, ωB97M-V's barriers are 13 kJ/mol (17%) off on average, which is over a hundredfold in rate. It orders 49 of 53 clearly different pairs of molecules' rates rightly, but its differences are about as far off as the measured ones are large. Against 19 etch rates of Si, Ge and their compounds, each taken as one site's barrier, it's 27 kJ/mol (30%) off, and orders only 16 of 21 clear pairs rightly, so it doesn't predict selectivities. Its 22 activation energies are 30 kJ/mol (51%) too low on average. No molecule tested an oxidation, fluoride's attack on Si, or any bond of Si or Ge but Si–O, and nothing tested HfO₂, ZrO₂, a low-k film or any III–V compound but AlN. For metals, ωB97M-V's barriers are 15 kJ/mol (29%) too low on average for eight exchanges on dissolved Al and Ga. Against nine etch rates of metals' oxides they are 44 (54%) too low, and order only 8 of 14 clear pairs rightly. In our own tests, three new searches in place of the one, with an earlier and less thorough way of following them up, moved 102 barriers by 4 kJ/mol (6%) on average, 13 of them by over 10, and by at most 26. Converging and vibrating the structures again in a triple-zeta basis on every atom moved 21 smaller cases' barriers by 1.2 kJ/mol (1.4%) on average, and by at most 4. The forces leave out the grid's response. Adding it, on a finer grid, moved 34 structures' free energies by 0.3 kJ/mol on average (0.4% of a typical barrier), and by at most 3.", "separate_reactants": {"about": "The zero of every level is the cluster alone at 1 mol/L, and the etchant together with its waters at 1 mol/L, each in the continuum. That leaves out the coming together of Cl⁻ and H₃O⁺ from a dilute bath, whose free energy is +22 kJ/mol by ωB97M-V at 1 mol/L, from three waters round each. Its metal has taken up no more water there, so the other levels include any that it then binds.", "cluster": {"centre": "Ga2", "centre's_charge": 1.12, "centre's_neighbours": [{"atoms": "Ga2–P5", "group": "PH₂, which leaves", "length_ang": 2.334, "bond_order": 0.93, "charge": -0.23}, {"atoms": "Ga2–O1", "group": "OH", "length_ang": 1.851, "bond_order": 0.69, "charge": -0.94, "hydrogen_bonds_accepted": 0, "angle_from_the_leaving_atom": 122}, {"atoms": "Ga2–O3", "group": "OH", "length_ang": 1.849, "bond_order": 0.69, "charge": -0.94, "hydrogen_bonds_accepted": 0, "angle_from_the_leaving_atom": 123}, {"atoms": "Ga2–O4", "group": "OH₂", "length_ang": 2.085, "bond_order": 0.33, "charge": -0.68, "hydrogen_bonds_accepted": 0, "angle_from_the_leaving_atom": 106}], "highest_filled_eV": -9.185, "lowest_empty_eV": 0.52}, "etchant_with_its_waters": {"molecules": "Cl⁻ + H₃O⁺ + 2 H₂O", "highest_filled_eV": -9.665}}, "mechanism": "binding first: the metal takes a new group, beside its waters or in place of one, and the bond breaks afterwards", "lowest_path_found": [{"point": "the reactants' complex", "molecules": "GaH₇PO₃⁺ + Cl⁻ + 3 H₂O", "free_energy_at_25_C_kJ_per_mol": {"ωB97M-V": -28.0, "PBE0-D3(BJ)": -32.1, "r²SCAN-D4": -29.5, "LC-ωPBE-D3(BJ)": -25.5, "CCSD(T)": -27.0, "ωB97M-V in C-PCM": -44.8}, "energy_without_thermal_terms_by_ωB97M-V_kJ_per_mol": -90.7, "centre": "Ga2", "centre's_charge": 1.12, "centre's_neighbours": [{"atoms": "Ga2–P5", "group": "PH₂, which leaves", "length_ang": 2.319, "bond_order": 0.99, "charge": -0.18}, {"atoms": "Ga2–O1", "group": "OH₂", "length_ang": 1.976, "bond_order": 0.44, "charge": -0.71, "hydrogen_bonds_accepted": 0, "angle_from_the_leaving_atom": 110}, {"atoms": "Ga2–O3", "group": "OH", "length_ang": 1.845, "bond_order": 0.68, "charge": -0.87, "hydrogen_bonds_accepted": 1, "angle_from_the_leaving_atom": 127}, {"atoms": "Ga2–O4", "group": "OH₂", "length_ang": 1.967, "bond_order": 0.45, "charge": -0.71, "hydrogen_bonds_accepted": 0, "angle_from_the_leaving_atom": 112}]}, {"point": "saddle 1", "what": "Between the two ends of its descents, Ga2–Cl6 forms.", "unstable_mode_per_cm": "16i", "that_mode_mostly_changes": ["Ga2–Cl6"], "free_energy_at_25_C_kJ_per_mol": {"ωB97M-V": -13.4, "PBE0-D3(BJ)": -13.3, "r²SCAN-D4": -11.9, "LC-ωPBE-D3(BJ)": -9.0, "CCSD(T)": -9.3, "ωB97M-V in C-PCM": -28.6}, "energy_without_thermal_terms_by_ωB97M-V_kJ_per_mol": -79.0, "centre": "Ga2", "centre's_charge": 1.08, "centre's_neighbours": [{"atoms": "Ga2–P5", "group": "PH₂, which leaves", "length_ang": 2.32, "bond_order": 0.98, "charge": -0.18}, {"atoms": "Ga2–O1", "group": "OH₂", "length_ang": 1.98, "bond_order": 0.44, "charge": -0.69, "hydrogen_bonds_accepted": 0, "angle_from_the_leaving_atom": 110}, {"atoms": "Ga2–O3", "group": "OH", "length_ang": 1.854, "bond_order": 0.65, "charge": -0.88, "hydrogen_bonds_accepted": 1, "angle_from_the_leaving_atom": 127}, {"atoms": "Ga2–O4", "group": "OH₂", "length_ang": 1.973, "bond_order": 0.43, "charge": -0.71, "hydrogen_bonds_accepted": 0, "angle_from_the_leaving_atom": 112}, {"atoms": "Ga2–Cl6", "group": "Cl", "length_ang": 3.253, "bond_order": 0.15, "charge": -0.79, "hydrogen_bonds_accepted": 2, "angle_from_the_leaving_atom": 90}]}, {"point": "intermediate 1", "what": "an intermediate with the bond whole, and a new group other than water on the metal", "molecules": "GaH₅PO₂Cl + 4 H₂O", "free_energy_at_25_C_kJ_per_mol": {"ωB97M-V": -54.9, "PBE0-D3(BJ)": -59.9, "r²SCAN-D4": -54.9, "LC-ωPBE-D3(BJ)": -56.4, "CCSD(T)": -56.2, "ωB97M-V in C-PCM": -68.9}, "energy_without_thermal_terms_by_ωB97M-V_kJ_per_mol": -114.0, "centre": "Ga2", "centre's_charge": 0.95, "centre's_neighbours": [{"atoms": "Ga2–P5", "group": "PH₂, which leaves", "length_ang": 2.331, "bond_order": 0.95, "charge": -0.21}, {"atoms": "Ga2–O1", "group": "OH₂", "length_ang": 1.959, "bond_order": 0.46, "charge": -0.72, "hydrogen_bonds_accepted": 0, "angle_from_the_leaving_atom": 113}, {"atoms": "Ga2–O3", "group": "OH", "length_ang": 1.881, "bond_order": 0.59, "charge": -0.84, "hydrogen_bonds_accepted": 2, "angle_from_the_leaving_atom": 117}, {"atoms": "Ga2–Cl6", "group": "Cl", "length_ang": 2.245, "bond_order": 0.8, "charge": -0.45, "hydrogen_bonds_accepted": 0, "angle_from_the_leaving_atom": 116}]}, {"point": "saddle 2", "what": "Between the two ends of its descents, H18 moves from O4 to O7, H21 moves from O9 to P5 and H22 moves from O7 to O9.", "unstable_mode_per_cm": "1112i", "that_mode_mostly_changes": ["O9–H21", "P5–H21"], "free_energy_at_25_C_kJ_per_mol": {"ωB97M-V": 18.7, "PBE0-D3(BJ)": 1.0, "r²SCAN-D4": 1.0, "LC-ωPBE-D3(BJ)": 4.8, "CCSD(T)": 18.2, "ωB97M-V in C-PCM": 3.8}, "energy_without_thermal_terms_by_ωB97M-V_kJ_per_mol": -35.5, "centre": "Ga2", "centre's_charge": 1.02, "centre's_neighbours": [{"atoms": "Ga2–P5", "group": "PH₃, which leaves", "length_ang": 2.369, "bond_order": 0.75, "charge": 0.02}, {"atoms": "Ga2–O3", "group": "OH", "length_ang": 1.864, "bond_order": 0.63, "charge": -0.89, "hydrogen_bonds_accepted": 1, "angle_from_the_leaving_atom": 111}, {"atoms": "Ga2–O4", "group": "OH", "length_ang": 1.862, "bond_order": 0.63, "charge": -0.9, "hydrogen_bonds_accepted": 1, "angle_from_the_leaving_atom": 109}, {"atoms": "Ga2–Cl6", "group": "Cl", "length_ang": 2.245, "bond_order": 0.8, "charge": -0.45, "hydrogen_bonds_accepted": 0, "angle_from_the_leaving_atom": 112}], "other_changing_bonds": [{"atoms": "P5–H21", "length_ang": 1.639, "bond_order": 0.6}, {"atoms": "O9–H21", "length_ang": 1.316, "bond_order": 0.33}]}, {"point": "intermediate 2", "what": "an intermediate with the bond whole, and a new group other than water on the metal", "molecules": "GaH₇PO₃Cl + 3 H₂O", "free_energy_at_25_C_kJ_per_mol": {"ωB97M-V": -34.6, "PBE0-D3(BJ)": -29.5, "r²SCAN-D4": -34.7, "LC-ωPBE-D3(BJ)": -38.5, "CCSD(T)": -29.6, "ωB97M-V in C-PCM": -48.3}, "energy_without_thermal_terms_by_ωB97M-V_kJ_per_mol": -90.7, "centre": "Ga2", "centre's_charge": 1.06, "centre's_neighbours": [{"atoms": "Ga2–P5", "group": "PH₃, which leaves", "length_ang": 2.652, "bond_order": 0.46, "charge": 0.24}, {"atoms": "Ga2–O1", "group": "OH", "length_ang": 1.864, "bond_order": 0.63, "charge": -0.89, "hydrogen_bonds_accepted": 1, "angle_from_the_leaving_atom": 93}, {"atoms": "Ga2–O3", "group": "OH₂", "length_ang": 2.085, "bond_order": 0.34, "charge": -0.71, "hydrogen_bonds_accepted": 0, "angle_from_the_leaving_atom": 174}, {"atoms": "Ga2–O4", "group": "OH", "length_ang": 1.863, "bond_order": 0.62, "charge": -0.89, "hydrogen_bonds_accepted": 1, "angle_from_the_leaving_atom": 84}, {"atoms": "Ga2–Cl6", "group": "Cl", "length_ang": 2.247, "bond_order": 0.78, "charge": -0.45, "hydrogen_bonds_accepted": 0, "angle_from_the_leaving_atom": 91}]}, {"point": "saddle 3", "what": "Between the two ends of its descents, Ga2–P5 breaks.", "unstable_mode_per_cm": "61i", "that_mode_mostly_changes": ["Ga2–P5"], "free_energy_at_25_C_kJ_per_mol": {"ωB97M-V": -37.3, "PBE0-D3(BJ)": -29.1, "r²SCAN-D4": -33.6, "LC-ωPBE-D3(BJ)": -37.5, "CCSD(T)": -33.3, "ωB97M-V in C-PCM": -50.3}, "energy_without_thermal_terms_by_ωB97M-V_kJ_per_mol": -92.0, "note": "By ωB97M-V, with the thermal terms, it lies under a neighbouring minimum, and so is no barrier from that side.", "centre": "Ga2", "centre's_charge": 1.14, "centre's_neighbours": [{"atoms": "Ga2–P5", "group": "PH₃, which leaves", "length_ang": 3.084, "bond_order": 0.23, "charge": 0.14}, {"atoms": "Ga2–O1", "group": "OH", "length_ang": 1.848, "bond_order": 0.64, "charge": -0.88, "hydrogen_bonds_accepted": 1, "angle_from_the_leaving_atom": 76}, {"atoms": "Ga2–O3", "group": "OH₂", "length_ang": 2.006, "bond_order": 0.4, "charge": -0.7, "hydrogen_bonds_accepted": 0, "angle_from_the_leaving_atom": 172}, {"atoms": "Ga2–O4", "group": "OH", "length_ang": 1.845, "bond_order": 0.66, "charge": -0.89, "hydrogen_bonds_accepted": 1, "angle_from_the_leaving_atom": 85}, {"atoms": "Ga2–Cl6", "group": "Cl", "length_ang": 2.219, "bond_order": 0.82, "charge": -0.43, "hydrogen_bonds_accepted": 0, "angle_from_the_leaving_atom": 87}]}, {"point": "the products' complex", "molecules": "GaH₄O₃Cl + H₃P + 3 H₂O", "free_energy_at_25_C_kJ_per_mol": {"ωB97M-V": -46.7, "PBE0-D3(BJ)": -40.6, "r²SCAN-D4": -43.9, "LC-ωPBE-D3(BJ)": -47.4, "CCSD(T)": -46.8, "ωB97M-V in C-PCM": -54.8}, "energy_without_thermal_terms_by_ωB97M-V_kJ_per_mol": -96.2, "centre": "Ga2", "centre's_charge": 1.23, "centre's_neighbours": [{"atoms": "Ga2–P5", "group": "PH₃, which leaves", "length_ang": 4.052, "bond_order": 0, "charge": 0.05}, {"atoms": "Ga2–O1", "group": "OH", "length_ang": 1.837, "bond_order": 0.66, "charge": -0.89, "hydrogen_bonds_accepted": 1}, {"atoms": "Ga2–O3", "group": "OH₂", "length_ang": 1.952, "bond_order": 0.44, "charge": -0.71, "hydrogen_bonds_accepted": 0}, {"atoms": "Ga2–O4", "group": "OH", "length_ang": 1.838, "bond_order": 0.67, "charge": -0.89, "hydrogen_bonds_accepted": 1}, {"atoms": "Ga2–Cl6", "group": "Cl", "length_ang": 2.209, "bond_order": 0.84, "charge": -0.42, "hydrogen_bonds_accepted": 0}]}], "barrier": {"at_25_C_kJ_per_mol": {"ωB97M-V": 73.6, "PBE0-D3(BJ)": 60.9, "r²SCAN-D4": 55.9, "LC-ωPBE-D3(BJ)": 61.2, "CCSD(T)": 74.4, "ωB97M-V in C-PCM": 72.7}, "range_over_the_methods_kJ_per_mol": 18.5, "that_range_as_percent_of_ωB97M-V's_barrier": 25, "by_ωB97M-V_it_runs": "from intermediate 1 to saddle 2", "its_parts_by_ωB97M-V_kJ_per_mol": {"energy_in_a_vacuum": 90.4, "the_continuum": -11.9, "zero_point_energy": -9.7, "thermal_enthalpy": -3.5, "minus_T_times_entropy": 8.3}, "the_same_rise_by_the_structures'_B3LYP-D4_kJ_per_mol": 63.1}, "rates": [{"celsius": 25, "barrier_by_ωB97M-V_kJ_per_mol": 73.6, "log10_of_the_rate_per_second_with_1_mol_per_L_of_etchant_with_its_parts_together": {"ωB97M-V": -0.1, "PBE0-D3(BJ)": 2.1, "r²SCAN-D4": 3.0, "LC-ωPBE-D3(BJ)": 2.1, "CCSD(T)": -0.2, "ωB97M-V in C-PCM": 0.1}}, {"celsius": 80, "barrier_by_ωB97M-V_kJ_per_mol": 74.8, "log10_of_the_rate_per_second_with_1_mol_per_L_of_etchant_with_its_parts_together": {"ωB97M-V": 1.8, "PBE0-D3(BJ)": 3.7, "r²SCAN-D4": 4.4, "LC-ωPBE-D3(BJ)": 3.6, "CCSD(T)": 1.7, "ωB97M-V in C-PCM": 1.9}}], "net_reaction": {"about": "That bond's reaction with the neutral reagent, between separate molecules in the continuum with no explicit water, each at 1 mol/L but for water, which is pure. Against eight measured equilibria, ωB97M-V's net reactions are 28 kJ/mol (109%) too favourable for the four in which HF replaces a borate's OH, and 6 (47%) off on average for the rest.", "smiles": "Cl + [OH][Ga]([OH])(<-[OH2])[PH2] >> P + [OH][Ga]([OH])(<-[OH2])[Cl]", "free_energy_at_25_C_kJ_per_mol": {"ωB97M-V": -83.5, "PBE0-D3(BJ)": -77.4, "r²SCAN-D4": -81.9, "LC-ωPBE-D3(BJ)": -80.5, "CCSD(T)": -80.8, "ωB97M-V in C-PCM": -82.6}, "energy_without_thermal_terms_by_ωB97M-V_kJ_per_mol": -81.9}, "starts_in_the_search": 10222, "doubts": ["Some of these results are doubtful; see the notes after them."], "series": ["Ga(OH)₂(H₂O) bound to an element of group V, in which what changes is the group that leaves", "M(OH)₂(H₂O)–PH₂, in which what changes is the element M", "Ga(OH)₂(H₂O)–PH₂ with each etchant"], "structures_ang": {"the separate cluster": ["O -1.151 -0.376 1.801", "Ga -0.416 0.372 0.276", "O -0.012 2.095 0.812", "O 1.518 -0.405 0.326", "P -1.247 -0.120 -1.848", "H -1.547 -1.241 1.620", "H 0.282 2.644 0.070", "H 1.588 -1.322 0.006", "H 1.930 -0.399 1.209", "H -0.044 0.250 -2.509", "H -0.902 -1.498 -1.764"], "the reactants' complex": ["O -1.068 -0.335 -1.434", "Ga 0.812 0.250 -1.260", "O 0.800 1.639 -0.046", "O 1.379 -1.256 -0.128", "P 1.837 0.201 -3.340", "Cl -0.504 -3.323 -1.321", "O -0.657 1.236 2.110", "O 0.929 -0.949 2.411", "O -2.658 0.395 0.488", "H -1.086 -1.334 -1.464", "H 0.888 2.505 -0.472", "H 0.885 -2.075 -0.418", "H 1.200 -1.147 0.870", "H 1.162 1.372 -3.784", "H 2.986 0.906 -2.885", "H -1.694 -0.056 -0.680", "H -0.698 1.983 2.726", "H -0.101 1.531 1.331", "H 0.308 -0.179 2.458", "H 0.439 -1.702 2.776", "H -2.040 0.709 1.196", "H -3.120 -0.369 0.867"], "saddle 1": ["O 0.360 1.463 -0.909", "Ga 1.317 -0.237 -0.574", "O 0.989 -0.532 1.227", "O -0.009 -1.327 -1.545", "P 3.384 -0.214 -1.629", "Cl 1.551 -3.453 -0.148", "O -1.917 1.547 0.309", "O -1.076 0.467 2.573", "O -2.493 -0.766 -1.035", "H -0.535 1.583 -0.437", "H 1.138 -1.483 1.379", "H -0.988 -1.151 -1.323", "H 0.220 -2.248 -1.243", "H 3.556 1.189 -1.463", "H 4.089 -0.549 -0.441", "H -0.723 1.065 3.249", "H -1.695 1.254 1.241", "H -2.437 2.362 0.375", "H -2.909 -1.397 -0.427", "H -0.276 0.076 2.118", "H -2.431 0.081 -0.531", "H 0.883 2.269 -0.765"], "intermediate 1": ["O -0.340 1.038 -1.026", "Ga -0.499 1.319 0.906", "O -0.278 -0.447 1.515", "O 2.076 0.208 -1.585", "P 1.005 2.904 1.720", "Cl -2.674 1.842 1.096", "O -1.963 -0.781 -1.955", "O 2.096 -1.382 0.606", "O -1.940 -2.205 0.337", "H 0.594 0.758 -1.294", "H -0.309 -0.498 2.483", "H 2.189 -0.396 -0.803", "H 2.739 0.906 -1.472", "H 0.663 3.872 0.737", "H 2.094 2.372 0.975", "H -0.982 0.356 -1.415", "H -2.858 -0.439 -2.106", "H -2.034 -1.371 -1.156", "H 1.220 -1.094 0.978", "H 1.984 -2.319 0.385", "H -1.466 -3.046 0.255", "H -1.316 -1.597 0.820"], "saddle 2": ["O -0.719 -2.043 2.126", "Ga -0.301 1.178 -1.805", "O -0.415 -0.647 -2.165", "O 1.532 1.439 -1.603", "P -1.402 1.721 0.221", "Cl -1.082 2.367 -3.542", "O 2.186 -0.004 0.638", "O 0.638 -2.163 -0.240", "O 0.195 0.476 2.356", "H -1.675 -2.096 1.970", "H -1.322 -0.922 -2.368", "H 1.756 2.379 -1.529", "H 0.222 -1.646 -0.990", "H -1.555 3.119 0.288", "H -2.741 1.295 0.139", "H -0.302 -2.177 1.238", "H -0.196 -0.445 2.390", "H 2.017 0.584 -0.143", "H 0.943 -2.998 -0.624", "H 1.801 -0.863 0.355", "H -0.595 1.086 1.499", "H 1.016 0.358 1.787"], "intermediate 2": ["O 0.353 -1.617 -0.591", "Ga -0.651 -0.153 -1.162", "O -2.289 -0.842 -0.072", "O -0.718 1.468 -0.247", "P 1.422 0.944 -2.400", "Cl -1.740 -0.361 -3.117", "O 0.995 -1.001 1.993", "O 1.366 1.708 1.454", "O -1.656 -0.803 2.476", "H 1.153 -1.750 -1.120", "H -2.099 -0.875 0.921", "H -1.530 1.552 0.277", "H 0.613 1.670 0.804", "H 2.520 1.400 -1.640", "H 2.106 0.200 -3.384", "H 1.141 2.111 -3.140", "H 0.837 -1.297 1.060", "H 1.237 -0.051 1.890", "H -2.581 -1.733 -0.323", "H 2.150 1.894 0.917", "H -0.667 -0.904 2.409", "H -1.962 -1.562 2.997"], "saddle 3": ["O 0.694 -1.297 -0.511", "Ga -0.988 -0.591 -0.807", "O -1.915 -1.588 0.665", "O -1.441 1.101 -0.226", "P 0.811 0.887 -2.831", "Cl -2.107 -1.375 -2.555", "O -0.893 -0.894 2.929", "O 0.123 1.427 2.007", "O 2.383 0.371 0.778", "H 0.639 -2.143 -0.039", "H -2.874 -1.446 0.719", "H -1.270 1.774 -0.901", "H -0.466 1.423 1.211", "H 1.993 1.530 -2.388", "H 1.445 -0.019 -3.717", "H 0.463 1.849 -3.811", "H -0.167 -1.480 3.194", "H -0.461 -0.029 2.678", "H -1.531 -1.356 1.586", "H 0.996 1.152 1.640", "H 2.766 0.959 0.110", "H 1.801 -0.254 0.266"], "the products' complex": ["O 0.537 -1.435 -0.595", "Ga -1.240 -0.968 -0.610", "O -1.992 -1.682 1.044", "O -1.472 0.849 -0.458", "P 0.956 1.646 -2.793", "Cl -2.406 -1.935 -2.217", "O -0.922 -0.613 3.077", "O 0.101 1.459 1.732", "O 2.307 0.187 0.625", "H 0.695 -2.386 -0.690", "H -2.958 -1.611 1.130", "H -1.010 1.306 -1.184", "H -0.502 1.345 0.956", "H 2.207 1.735 -2.129", "H 1.267 0.454 -3.496", "H 1.307 2.521 -3.853", "H -0.201 -1.159 3.426", "H -0.482 0.185 2.660", "H -1.571 -1.278 1.906", "H 0.960 1.106 1.398", "H 2.713 0.719 -0.076", "H 1.706 -0.445 0.148"]}, "notes_on_the_results": {"doubts": ["For saddle 1: the surface is so flat that the vibrations don't confirm it as a saddle."]}, "run_times": ["search by a learned potential (OrbMol-v2) plus a model of solvation, 7 runs (11 to 22 atoms): 83 to 1,179 s each on 16 vCPUs (AMD EPYC, Intel Xeon).", "convergence of saddles, with the descents to their ends, by B3LYP-D4 in C-PCM water, in PySCF, 3 runs (22 atoms): 443 to 625 s each on 8 vCPUs (AMD EPYC, Intel Xeon).", "relaxation of the lowest candidates by B3LYP-D4 in C-PCM water, in PySCF, 5 runs (22 atoms): 80 to 474 s each on 8 vCPUs (AMD EPYC, Intel Xeon).", "vibrations by B3LYP-D4 in C-PCM water, in PySCF, 8 runs (22 atoms): 492 to 639 s each on 16 vCPUs (AMD EPYC, Intel Xeon).", "def2-TZVPD single points in PySCF, in four functionals in SMD water, and in ωB97M-V also in C-PCM and a vacuum, 13 runs (2 to 22 atoms): 9 to 791 s each on 4 vCPUs (AMD EPYC, Intel Xeon).", "relaxation of the lowest candidates by B3LYP-D4 in C-PCM water, in PySCF, 5 runs (2 to 11 atoms): 14 to 324 s each on 4 vCPUs (AMD EPYC).", "vibrations by B3LYP-D4 in C-PCM water, in PySCF, 5 runs (2 to 11 atoms): 7 to 197 s each on 4 vCPUs (AMD EPYC).", "search by a learned potential (OrbMol-v2) plus a model of solvation, 3 runs (2 to 9 atoms): 9 to 285 s each on 4 vCPUs (AMD EPYC)."]}